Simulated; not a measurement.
{"formula": "CuTe", "space_group": "Pmmn", "property": "relaxed structure and ground state", "method": {"name": "rVV10", "program": "VASP 6.6.1", "in_general": "The crystal is relaxed with density functional theory in VASP, a plane-wave PAW code, using rVV10, a nonlocal van der Waals functional, with spin. DFT starts from a learned potential's guess (PET-MAD or PET-OMat) where that lies near the starting structure, and from the starting structure too where the guess goes far. A few collinear magnetic orders are tried wherever a moment survives, and the relaxation keeps the starting symmetry unless such an order lowers it. All this is at 0 K, for perfectly ordered crystals, without zero-point energy, spin–orbit coupling or a Hubbard U. VASP gives the energies, forces and stresses, and our own optimiser moves the atoms and the cell, with the stress corrected for the finite cutoff."}, "structure": {"origin_choice": 2, "cell": {"a": 3.294, "b": 4.047, "c": 7.128}, "sites": [["Cu", "2a", 0.25, 0.25, 0.0379], ["Te", "2b", 0.25, 0.75, 0.2754]], "relaxed_in": "rVV10", "starting_structure": "a measured one from the Crystallography Open Database", "before_relaxation": {"space_group": "Pmmn", "origin_choice": 2, "cell": {"a": 3.155, "b": 4.092, "c": 6.956}, "sites": [["Cu", "2a", 0.25, 0.25, 0.0473], ["Te", "2b", 0.25, 0.75, 0.2787]]}}, "values": {"volume_Å3_per_atom": 23.75, "density_g_per_cm3": 6.68, "formation_energy_eV_per_atom": -0.004, "band_gap_eV": 0.0, "magnetic_order": "none"}, "measured": ["Measured at an unlisted temperature: a = 3.155 Å, b = 4.092 Å and c = 6.956 Å (Pertlik, Mineralogy and Petrology 71, 149, 2001; COD 1526237). The relaxed volume is 5.8% larger. In the measured cell, the relaxed fractional coordinates put every atom within 0.07 Å of its measured place."], "notes_on_the_results": {"notes": ["Relaxed CuTe: space group Pmmn, 4 atoms in the primitive cell, 23.75 Å³ per atom, 6.68 g/cm³", "Neighbours: Cu has 4 Te (2 at 2.64 and 2 at 2.77 Å) and 6 Cu (4 at 2.66 and 2 at 3.29 Å). Te has 4 Cu (2 at 2.64 and 2 at 2.77 Å).", "The strongest bonds, judged by their lengths, form layers, and the shortest contact between those is Te–Te at 4.13 Å.", "Formation energy: −0.004 eV per atom, from fcc Cu (space group Fm-3m) and trigonal Te (space group P3_121).", "Magnetism: no moments. No lower state came from starting with parallel spins.", "Band gap (rVV10): none, so it is a metal. The density of states at the Fermi level, averaged over about 0.1 eV, is 0.42 per eV per atom."]}, "run_times": {"this_calculation": ["VASP, rVV10 single point, 3 runs (4 atoms, light settings): from 19 s (48 k-points, spin-polarised) to 30 s (252 k-points, spin-polarised) on 16 vCPUs (AMD EPYC), summing to 72 s.", "The learned potential PET-OMat, finite-difference Hessian to precondition DFT's relaxation, 2 runs (4 atoms): 7 to 12 s each on 4 vCPUs (AMD EPYC).", "VASP, rVV10 relaxation, 2 runs (4 atoms, 7 steps): 2.7 min (210 k-points) and 12 min (1,144 k-points) on 16 vCPUs (AMD EPYC).", "VASP, rVV10 single point with band energies (4 atoms, 448 k-points, bands at 226 k-points): 57 s on 16 vCPUs (AMD EPYC).", "Together these used 4.4 vCPU-hours."]}}